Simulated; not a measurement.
{"formula": "Rh3Ge2", "space_group": "Cmcm", "property": "Bader charges", "method": {"name": "r²SCAN, with Bader's analysis of the density", "program": "our DFT code", "known_error": "In our tests on over 100 crystals, our DFT code's and VASP's mean charges of an element differed by 0.01 e in the median, and by about 0.3 e at most, in perchlorates, where our DFT code's match a calculation with all the electrons."}, "notes": ["Sites are numbered by element in the order of the structure's list, and are given only where an element's atoms differ by 0.05 e or more.", "A Bader charge is not an oxidation state: in a salt it's usually smaller, and in an alloy it also counts how the atoms share the space.", "Our own script averages the atoms' charges, and gives any maximum of the density on a bond between two like atoms of a non-metal or metalloid to those atoms.", "Electrons between the atoms, as in an electride, count as an atom's unless the density has a maximum there."], "structure": {"cell": {"a": 2.998, "b": 12.594, "c": 7.733}, "sites": [["Rh", "4c", 0, 0.4633, 0.25], ["Rh", "8f", 0, 0.3429, 0.561], ["Ge", "4a", 0, 0, 0], ["Ge", "4c", 0, 0.2679, 0.25]], "relaxed_in": "r²SCAN", "starting_structure": "a calculated one from the Open Quantum Materials Database"}, "values": {"mean_charges_e": {"Rh": -0.3, "Ge": 0.46}, "charges_of_unlike_sites_e": {"Rh1": -0.34, "Rh2": -0.29, "Ge1": 0.48, "Ge2": 0.43}, "mean_basin_volumes_Å3": {"Rh": 15.9, "Ge": 12.6}}, "ground_state": {"method": "r²SCAN", "program": "our DFT code", "energy_above_hull_meV_per_atom": 34, "magnetic_order": "none"}, "notes_on_the_results": {"notes": ["The remaining notes are on the crystal's structure and ground state.", "The crystal lies 34 meV per atom above another structure of this formula, one built by analogy with a form of Rh₃Si₂, in space group P-3m1."]}, "run_times": {"this_property": ["Our DFT code, r²SCAN single point with Bader charges (10 atoms, 640 k-points): 69 s on 4 vCPUs (Intel Xeon)."]}}